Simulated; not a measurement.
{"material": "amorphous SiO₂/largely crystalline HfO₂ with an oxide layer of 75% Sn and 25% Y", "family": "dipole layers between amorphous silica and largely crystalline hafnia", "design": {"dopant": "Sn", "codopant": "Y", "share": 25}, "added_cations_1e14_per_cm2": {"Sn": 5.44, "Y": 1.81}, "method": "Learned potentials made this structure. NEP89 quenched the two films, and PET-MAD relaxed them, and then, with every mass set to 25 u, melted the middle of the stack at 5000 K, held it at 3200 K for 4.5 ps, cooled it to 1400 K in 9 ps and then to 100 K, and relaxed it. r²SCAN at 500 eV (PAW, Γ point, dipole correction) then relaxed it for up to 12 steps, towards 0.12 eV/Å. Atoms tagged 0 stayed where the potentials put them, and those tagged 2 moved as one body. The undoped stacks' and crystalline oxides' values were calculated beforehand in the DFT code, with the same PAW files. A threshold shift is the vacuum step of a blank, which is the same stack with a layer of HfO₂, less this stack's.", "check_against_measurements": "This method missed its check: for six elements, differences between mean shifts were 0.32 V off, where 0.25 was allowed and predicting no change gives 0.44. That supports a large change's direction, and not its size. The other quantities are unchecked. No measured shift was compared for Sn. Measured with Y alone, in other stacks: −0.14 V for 0.1 nm of its oxide, and −0.22 V for 0.7 nm (Zheng et al., IEEE Transactions on Electron Devices, 2022).", "limits": "There is no silicon channel, gate metal or fixed charge, and the layer was put at the interface by hand. The potentials have no explicit long-range electrostatics. PET-MAD's energies favour large dipoles more than r²SCAN's do, so it probably exaggerates differences between layers. The slab's free faces can set its gap. The melt's height is fixed by an assumed volume for each oxide, which the added thickness mostly repeats.", "note": "This is one small glass. Its step scatters from glass to glass by 0.6 to 1.2 V, depending on the layer, so only the mean of many is a prediction. A state's shares are as the DFT code divides it among the atoms, and another division would give other shares.", "zero_of_the_shifts": "The blank only adds HfO₂ to HfO₂, which should shift nothing, yet its vacuum step lies 0.26 ± 0.05 V from that of the stack with no layer, for an unknown cause. So the zero of these shifts is unsure by about that much, and those from the blank were mostly more negative than the measured ones. This layer's mean shift is negative from the blank and positive from the stack with no layer, so the calculation doesn't show which way it moves a threshold.", "threshold_shift_of_all_cells_V": {"mean": -0.056, "standard_error": 0.067, "cells": 123, "mean_from_the_stack_with_no_layer": 0.187}, "r2SCAN": {"vacuum_step_hafnia_less_silica_eV": -0.908, "slab_gap_eV": 2.178, "highest_filled_state_shares": {"Si": 0.0, "O": 0.95, "Hf": 0.03, "Y": 0.0, "Sn": 0.01}, "lowest_empty_state_shares": {"Si": 0.03, "O": 0.59, "Hf": 0.02, "Y": 0.0, "Sn": 0.35}, "threshold_shift_V": -1.067, "largest_force_left_eV_per_angstrom": 0.079, "dopants": {"Sn": {"effective_coordination_number": 4.71, "oxygen_bond_angstrom": 2.038, "share_of_its_oxygens_on_Si": 0.46, "share_of_its_oxygens_on_Hf": 0.42}, "Y": {"effective_coordination_number": 6.1, "oxygen_bond_angstrom": 2.294, "share_of_its_oxygens_on_Si": 0.17, "share_of_its_oxygens_on_Hf": 0.83}}, "Si_O_Si_bridges": 42, "oxygens_on_one_Si": 13, "O_O_bonds": 0}, "structure_from_the_learned_potentials": {"cell_angstrom": [10.5, 10.5, 29.0], "elements": "Si Si O O O Si O Si Si O O Si O O Si O O O O O O Si O O Si Si Si Si O O O Si O O O O Si O Si O O O O O Si O O O Si O O Si O Si O O Si O O O Si O Si O O O O O Si O Si O O O O Hf O Hf O Hf O O Hf O Hf Hf O O Hf O O O Hf O Hf O Hf O O O Hf O Hf O Hf Hf O Hf O O O O O O O O O O O O Hf O O O O Hf Hf O O Hf O O O Hf Hf Hf O Hf O O Hf O O O Y Sn O O Sn Sn Sn Y O O O O O O Sn O O O O O O O Sn", "tags": "01101100010001111011011010111101100111011111110010010011101000001100010021211111222212222112121221111122111221211121212122121212122221222111221111111111111111111111111", "positions_angstrom": [[5.265, 9.789, 6.076], [7.596, 5.74, 9.168], [2.717, 7.458, 12.048], [4.364, 3.748, 6.48], [8.682, 5.156, 10.233], [3.62, 6.414, 12.858], [2.082, 4.79, 7.131], [4.171, 7.804, 8.089], [0.012, 1.104, 6.802], [5.209, 7.939, 16.384], [4.382, 6.175, 7.808], [0.307, 8.926, 5.811], [2.952, 1.602, 7.286], [1.236, 3.084, 13.51], [10.496, 8.047, 10.675], [8.723, 2.47, 12.607], [4.934, 6.145, 11.944], [5.263, 8.869, 7.453], [0.551, 4.243, 11.305], [0.106, 0.946, 14.423], [6.665, 4.502, 8.601], [2.916, 8.529, 10.878], [1.799, 2.935, 9.009], [0.81, 10.486, 5.914], [1.482, 1.524, 13.747], [8.231, 9.89, 6.048], [4.051, 6.708, 16.387], [6.438, 6.724, 11.771], [4.948, 3.609, 13.483], [1.646, 0.721, 12.353], [0.596, 0.721, 8.301], [7.754, 1.644, 11.566], [2.571, 5.187, 13.025], [3.448, 6.298, 5.44], [4.139, 8.991, 5.15], [7.479, 5.855, 12.646], [2.97, 0.685, 11.427], [7.528, 2.341, 10.084], [2.056, 1.378, 8.619], [3.691, 9.759, 11.625], [9.343, 8.402, 9.597], [7.644, 4.047, 14.862], [6.74, 6.741, 10.164], [6.278, 1.669, 12.284], [10.29, 5.057, 10.128], [3.732, 2.003, 11.875], [1.498, 8.148, 5.02], [10.365, 4.466, 8.607], [1.071, 4.527, 12.831], [6.758, 9.815, 5.389], [2.825, 8.132, 7.23], [6.255, 3.184, 9.471], [8.307, 6.558, 7.9], [2.994, 7.885, 5.623], [3.852, 8.047, 9.648], [2.78, 0.654, 9.822], [5.111, 2.778, 12.118], [8.932, 0.849, 6.439], [1.375, 8.898, 10.472], [9.318, 9.075, 5.122], [3.603, 5.219, 6.7], [0.397, 2.699, 6.692], [4.455, 2.186, 7.087], [5.073, 0.924, 6.25], [5.416, 3.654, 10.787], [0.438, 6.531, 10.301], [5.297, 2.321, 8.486], [10.45, 8.149, 7.229], [1.056, 3.74, 7.801], [6.448, 8.311, 12.403], [9.045, 8.014, 8.059], [8.076, 9.159, 7.481], [2.094, 5.573, 23.92], [2.562, 1.321, 14.949], [9.089, 5.573, 23.917], [5.691, 3.824, 15.253], [0.562, 7.239, 18.004], [3.839, 5.805, 19.861], [5.069, 10.241, 14.868], [7.313, 0.53, 19.826], [9.082, 2.763, 23.976], [2.088, 0.322, 23.926], [0.34, 1.614, 23.554], [0.344, 0.361, 21.971], [9.004, 3.136, 18.599], [9.096, 9.452, 22.457], [9.094, 0.324, 23.928], [0.34, 3.087, 22.168], [3.841, 6.863, 23.553], [7.815, 7.861, 14.534], [9.085, 9.742, 20.281], [5.591, 8.012, 23.98], [7.368, 5.825, 19.812], [5.587, 0.322, 23.913], [2.073, 8.598, 18.305], [7.349, 0.355, 21.97], [2.092, 4.2, 22.449], [9.014, 4.409, 20.283], [4.158, 9.808, 18.205], [2.043, 4.512, 20.302], [5.709, 3.223, 18.537], [1.736, 3.797, 16.577], [9.087, 4.198, 22.451], [7.327, 5.609, 21.97], [0.412, 5.991, 19.902], [3.724, 0.572, 19.825], [7.956, 0.068, 14.323], [5.584, 4.202, 22.453], [2.094, 2.765, 23.977], [2.095, 9.682, 20.117], [2.091, 8.015, 23.978], [2.111, 1.78, 20.15], [9.066, 1.741, 20.113], [9.312, 2.245, 16.378], [7.346, 8.333, 22.168], [5.368, 1.724, 19.824], [5.586, 5.57, 23.931], [7.356, 1.971, 18.376], [3.829, 0.353, 21.965], [10.467, 5.367, 13.668], [5.592, 9.444, 22.449], [5.584, 2.763, 23.977], [2.175, 7.039, 19.954], [3.842, 8.329, 22.16], [5.592, 9.69, 20.327], [3.836, 1.613, 23.546], [2.04, 3.29, 18.578], [3.838, 3.077, 22.152], [5.676, 4.445, 20.289], [7.34, 6.862, 23.554], [0.344, 8.333, 22.158], [0.346, 5.61, 21.966], [7.334, 3.083, 22.158], [0.291, 0.638, 19.91], [0.344, 6.866, 23.548], [2.093, 9.451, 22.451], [3.846, 5.606, 21.969], [5.685, 8.387, 18.602], [2.268, 9.655, 16.558], [3.851, 7.065, 18.074], [7.337, 1.616, 23.549], [9.096, 8.013, 23.98], [0.228, 4.666, 18.374], [7.332, 4.451, 18.252], [0.818, 0.994, 16.569], [8.316, 9.278, 12.857], [5.53, 6.97, 20.074], [4.291, 7.063, 14.229], [8.606, 5.829, 14.291], [5.811, 8.45, 14.529], [0.826, 5.571, 16.534], [9.048, 8.407, 18.394], [4.904, 5.338, 16.171], [9.506, 6.145, 16.041], [9.816, 8.193, 12.161], [9.157, 6.956, 20.011], [8.256, 0.122, 11.394], [0.311, 9.934, 18.216], [3.896, 0.431, 16.311], [3.871, 4.242, 18.505], [7.223, 9.733, 18.29], [2.457, 6.654, 16.036], [5.273, 2.376, 16.525], [0.318, 2.091, 18.414], [2.987, 1.53, 17.818], [7.26, 7.149, 18.256], [8.77, 1.906, 14.522]]}, "structure_after_r2SCAN": {"cell_angstrom": [10.5, 10.5, 29.0], "elements": "Si Si O O O Si O Si Si O O Si O O Si O O O O O O Si O O Si Si Si Si O O O Si O O O O Si O Si O O O O O Si O O O Si O O Si O Si O O Si O O O Si O Si O O O O O Si O Si O O O O Hf O Hf O Hf O O Hf O Hf Hf O O Hf O O O Hf O Hf O Hf O O O Hf O Hf O Hf Hf O Hf O O O O O O O O O O O O Hf O O O O Hf Hf O O Hf O O O Hf Hf Hf O Hf O O Hf O O O Y Sn O O Sn Sn Sn Y O O O O O O Sn O O O O O O O Sn", "tags": "01101100010001111011011010111101100111011111110010010011101000001100010021211111222212222112121221111122111221211121212122121212122221222111221111111111111111111111111", "positions_angstrom": [[5.265, 9.789, 6.076], [7.584, 5.738, 9.14], [2.662, 7.35, 12.025], [4.364, 3.748, 6.48], [8.643, 5.148, 10.22], [3.507, 6.196, 12.741], [2.082, 4.79, 7.131], [4.171, 7.804, 8.089], [0.012, 1.104, 6.802], [5.041, 7.576, 16.195], [4.382, 6.175, 7.808], [0.307, 8.926, 5.811], [2.952, 1.602, 7.286], [1.132, 2.868, 13.451], [10.483, 7.971, 10.685], [8.719, 2.261, 12.418], [4.817, 5.997, 11.81], [5.263, 8.869, 7.453], [0.41, 4.087, 11.269], [-0.086, 0.673, 14.152], [6.665, 4.502, 8.601], [2.882, 8.443, 10.878], [1.801, 2.932, 9.012], [0.81, 10.486, 5.914], [1.317, 1.286, 13.581], [8.231, 9.89, 6.048], [3.856, 6.34, 16.029], [6.316, 6.58, 11.685], [4.96, 3.477, 13.415], [1.535, 0.649, 12.117], [0.596, 0.721, 8.301], [7.714, 1.474, 11.4], [2.472, 4.968, 12.843], [3.448, 6.298, 5.44], [4.139, 8.991, 5.15], [7.342, 5.682, 12.555], [2.949, 0.606, 11.349], [7.532, 2.248, 9.96], [2.056, 1.378, 8.619], [3.635, 9.679, 11.627], [9.34, 8.334, 9.605], [7.633, 3.735, 14.661], [6.684, 6.711, 10.106], [6.252, 1.526, 12.15], [10.242, 5.004, 10.129], [3.706, 1.916, 11.824], [1.498, 8.148, 5.02], [10.365, 4.466, 8.607], [0.978, 4.306, 12.773], [6.758, 9.815, 5.389], [2.825, 8.132, 7.23], [6.28, 3.161, 9.437], [8.307, 6.558, 7.9], [2.994, 7.885, 5.623], [3.842, 8.006, 9.649], [2.836, 0.588, 9.74], [5.105, 2.659, 12.048], [8.932, 0.849, 6.439], [1.352, 8.818, 10.452], [9.318, 9.075, 5.122], [3.603, 5.219, 6.7], [0.397, 2.699, 6.692], [4.455, 2.186, 7.087], [5.073, 0.924, 6.25], [5.45, 3.588, 10.767], [0.43, 6.445, 10.366], [5.297, 2.321, 8.486], [10.45, 8.149, 7.229], [1.056, 3.74, 7.801], [6.318, 8.144, 12.339], [9.045, 8.014, 8.059], [8.076, 9.159, 7.481], [1.867, 4.947, 23.609], [2.352, 0.894, 14.758], [8.863, 4.946, 23.606], [5.676, 3.505, 15.2], [0.437, 6.668, 17.745], [3.619, 5.251, 19.566], [4.92, 9.931, 14.663], [7.126, -0.09, 19.527], [8.856, 2.137, 23.665], [1.862, -0.304, 23.615], [0.114, 0.988, 23.243], [0.118, -0.266, 21.66], [8.788, 2.54, 18.284], [8.869, 8.826, 22.146], [8.868, -0.302, 23.617], [0.113, 2.461, 21.857], [3.615, 6.236, 23.241], [7.728, 7.652, 14.436], [8.876, 9.128, 19.96], [5.364, 7.386, 23.668], [7.146, 5.223, 19.492], [5.36, -0.304, 23.602], [1.905, 8.052, 18.021], [7.123, -0.271, 21.659], [1.866, 3.574, 22.138], [8.758, 3.806, 19.969], [3.953, 9.316, 17.938], [1.79, 3.926, 19.987], [5.481, 2.617, 18.313], [1.557, 3.386, 16.298], [8.86, 3.572, 22.14], [7.101, 4.983, 21.659], [0.202, 5.412, 19.62], [3.483, 0.038, 19.571], [7.778, -0.108, 14.182], [5.358, 3.576, 22.142], [1.867, 2.138, 23.666], [1.887, 9.099, 19.812], [1.865, 7.388, 23.667], [1.878, 1.211, 19.878], [8.869, 1.136, 19.801], [9.134, 1.866, 16.191], [7.119, 7.707, 21.856], [5.16, 1.118, 19.586], [5.36, 4.944, 23.62], [7.132, 1.377, 18.113], [3.603, -0.273, 21.654], [10.401, 5.132, 13.683], [5.366, 8.818, 22.138], [5.357, 2.136, 23.666], [1.972, 6.464, 19.704], [3.616, 7.703, 21.849], [5.41, 9.079, 20.032], [3.61, 0.987, 23.235], [1.807, 2.767, 18.263], [3.612, 2.451, 21.841], [5.474, 3.849, 19.999], [7.114, 6.236, 23.243], [0.118, 7.707, 21.846], [0.119, 4.984, 21.654], [7.107, 2.456, 21.847], [0.065, 0.039, 19.607], [0.118, 6.24, 23.237], [1.866, 8.824, 22.14], [3.619, 4.98, 21.658], [5.48, 7.836, 18.335], [2.095, 9.138, 16.252], [3.592, 6.607, 17.753], [7.11, 0.99, 23.237], [8.87, 7.386, 23.669], [-0.028, 4.119, 18.063], [7.075, 3.859, 17.888], [0.584, 0.378, 16.298], [8.19, 9.132, 12.733], [5.299, 6.369, 19.766], [4.178, 6.752, 14.147], [8.479, 5.608, 14.174], [5.741, 8.186, 14.433], [0.633, 5.135, 16.268], [8.837, 7.769, 18.012], [4.781, 4.997, 15.971], [9.3, 5.893, 15.942], [9.779, 8.119, 12.157], [8.937, 6.35, 19.658], [8.13, -0.075, 11.232], [0.094, 9.344, 17.889], [3.677, -0.038, 16.084], [3.659, 3.692, 18.228], [7.036, 9.144, 17.965], [2.258, 6.194, 15.682], [5.102, 1.975, 16.283], [0.134, 1.507, 18.117], [2.784, 1.029, 17.552], [7.016, 6.557, 17.951], [8.632, 1.721, 14.322]]}, "run_times": ["melt and quench of 2 cells with the learned potential PET-MAD, 64 runs (167 atoms): 2,192 to 5,399 s each on 4 vCPUs (AMD EPYC, Intel Xeon).", "r²SCAN relaxation, 127 runs (167 atoms): 117 to 1,279 s each on 16 vCPUs (AMD EPYC, Intel Xeon).", "HSE06 single point, 4 runs (167 atoms): 496 to 995 s each on 16 vCPUs (AMD EPYC, Intel Xeon)."]}